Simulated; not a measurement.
{"formula": "Na4Zn2GeSi", "space_group": "Amm2", "property": "plasma frequency and Fermi velocity", "method": {"name": "r²SCAN", "program": "The DFT code and BoltzTraP2 26.3.1", "known_error": "In our tests on 28 metals, its plasma frequencies missed the measured ones by 13% in the median and were mostly too high, most of all in the magnets Fe and FeSn, at 1.7 and 2.6 times the measured."}, "notes": ["BoltzTraP2 interpolated the bands from 490 irreducible k-points. The sums over the Fermi surface are at 300 K, without spin–orbit coupling. The plasma frequency is Drude's, unscreened. All electrons are taken to have one mean free path λ, which isn't calculated. Correlations that make electrons heavier are left out."], "caution": "Some of these results are doubtful; see the notes after them.", "values": {"plasma_frequency_eV": 0.69, "rms_fermi_velocity_1e5_m_per_s": 2.67, "resistivity_times_mean_free_path_1e-16_ohm_m2": 291, "lowest_plasma_frequency_eV": 0.43, "highest_plasma_frequency_eV": 0.91, "resistivity_times_mean_free_path_along_best_axis_1e-16_ohm_m2": 179, "resistivity_times_mean_free_path_along_worst_axis_1e-16_ohm_m2": 594}, "structure": {"cell": {"a": 5.423, "b": 9.13, "c": 7.352}, "sites": [["Na", "4d", 0, 0.1739, 0], ["Na", "4e", 0.5, 0.1739, 0.2834], ["Zn", "4c", 0.2507, 0, 0.6443], ["Ge", "2a", 0, 0, 0.3752], ["Si", "2b", 0.5, 0, 0.9059]], "relaxed_in": "r²SCAN", "starting_structure": "a calculated one from the Open Quantum Materials Database"}, "ground_state": {"method": "r²SCAN", "program": "dft", "energy_above_hull_meV_per_atom": 0, "magnetic_order": "none"}, "notes_on_the_results": {"notes": ["The plasma frequency is 0.91 eV along a, 0.66 along b and 0.43 along c, with a root mean square of 0.69. On their own k-mesh, these sums have 0.059 states per eV and atom at the Fermi level.", "The resistivity times λ is 179 × 10⁻¹⁶ Ω m² along a, 329 along b and 594 along c, with a harmonic mean of 291.", "In this method it has few carriers, whose number rests on a slight overlap of the bands, so these figures are only rough.", "The remaining notes are on the crystal's structure and ground state.", "The ground state's bands, in r²SCAN, touch or overlap only slightly, and that functional can close a real gap."]}, "run_times": {"this_property": ["r²SCAN single point with band energies (8 atoms, 240 k-points, bands at 80 k-points): 27 s on 4 vCPUs (Intel Xeon).", "r²SCAN single point with band energies, 4 runs (8 atoms, 240 k-points): from 13 s (bands at 200 k-points) to 26 s (bands at 320 k-points) on 16 vCPUs (Intel Xeon), summing to 75 s.", "BoltzTraP2, band interpolation and Boltzmann transport, 3 runs (8 atoms, 3 bands): from 2 s (200 irreducible k-points) to 5 s (490 irreducible k-points) on 4 vCPUs (Intel Xeon), summing to 10 s.", "Together these used 22 vCPU-minutes."]}}